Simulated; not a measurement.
{"material": "amorphous Si₆₈P₂₀K₁₂ oxide", "family": "silicate glasses and oxynitrides", "design": {"base": "Si", "second": "P", "second_percent": 20, "third": "K", "third_percent": 12, "fourth": null, "fourth_percent": 0, "nitrogen": 0}, "nominal_atomic_percent": {"K": 4.11, "O": 65.75, "P": 6.85, "Si": 23.29}, "method": "One cell of this glass, which learned potentials quenched from the melt and DFT then relaxed. One cell's values scatter about the glass's. Springs kept the hot anions from pairing. So fast a quench leaves more disorder than a real glass has, and the composition may really crystallise or unmix. VASP then calculated the cells in r²SCAN+rVV10 at one k-point, without spin. A learned potential proposes how the ions follow a strain or a field, and directions in which it slides are pinned. That can leave one cell's modulus a fifth too high. The moduli are Voigt's averages, an upper bound. Neighbours are counted within 1.32 times the cation's usual distance to its three nearest anions, and their means are over the cations. The mean bond length averages each kind of bond's median. The formation energy is from the elements' crystals and molecules, with no correction. The electrons' responses are plain r²SCAN's. The spectrum is of independent electrons on a finer mesh, with the empty bands raised by HSE06's shift. Tauc's line is fitted where α is 30,000 to 200,000 per cm, and no gap is given where it ends well below the cells' lowest transitions. The index is at 633 nm, from ε∞ in a finite field, with that spectrum's dispersion.", "check_against_measurements": {"summary": "Against measurements on dense films and bulk glasses of oxides and oxynitrides, this method's mean error, and its root-mean-square error in a change, were: density 1% low and 5% (45 cases); Young's modulus 18% low and 21% (29 cases); index 1% high and 3% (34 cases); dielectric constant κ 3% low and 37% (76 cases); Tauc gap 13% low and 23% (31 cases, and 1 with no value). Over amorphous materials of all sorts, they were 1% high and 2% for 50 bond lengths, and 1% high and 13% for 53 coordination numbers. No formation energy or thermal conductivity was compared.", "properties": {"density": {"bar": "met", "least_change_taken_as_resolved": "12%"}, "Young's modulus": {"bar": "missed, with an error in a change of 21% (23% among films), against a bar of 11% and 64% for predicting no change", "least_change_taken_as_resolved": "26%"}, "refractive index": {"bar": "missed, with an error in a change of 4.1% among films, against a bar of 3.5% and 19% for predicting no change", "least_change_taken_as_resolved": "7%"}, "dielectric constant κ": {"bar": "missed, with an error in a change of 37% (45% among films), against a bar of 15% and 90% for predicting no change", "least_change_taken_as_resolved": "57%"}, "Tauc gap": {"bar": "missed, with an error in a change of 23%, against a bar of 9% and 39% for predicting no change", "least_change_taken_as_resolved": "26%"}, "mean bond length": {"bar": "missed, with an error in a change of 2.7% among films, against a bar of 2% and 22% for predicting no change", "least_change_taken_as_resolved": "4%"}, "mean coordination number": {"bar": "missed, with an error in a change of 13% (15% among films), against a bar of 10% and 69% for predicting no change", "least_change_taken_as_resolved": "17%"}}}, "atoms_in_the_cell": {"K": 5, "O": 66, "P": 7, "Si": 23}, "density_g_per_cm3": 2.341, "youngs_modulus_gpa": 43.718, "mean_coordination": 4.4, "mean_bond_length_angstrom": 1.863, "formation_energy_ev_per_atom": -2.784, "static_dielectric_constant": 4.364, "refractive_index": 1.482, "tauc_gap_ev": 7.309, "bulk_modulus_gpa": 24.615, "shear_modulus_gpa": 18.155, "electronic_dielectric_constant": 2.173, "hse06_gap_between_levels_at_gamma_ev": 5.573, "failures": [], "structure_from_the_learned_potential": {"cubic_cell_side_angstrom": 11.485, "positions_angstrom": {"K": [[2.512, 0.757, 7.369], [10.429, 9.174, 1.808], [7.599, 7.1, 3.413], [1.601, 10.85, 11.166], [0.013, 10.018, 7.638]], "O": [[5.461, 6.889, 6.705], [2.312, 6.627, 2.981], [6.066, 0.786, 3.585], [2.876, 4.097, 3.936], [0.863, 11.371, 5.585], [9.622, 1.045, 8.526], [10.461, 2.91, 10.053], [5.4, 3.051, 11.262], [7.629, 0.441, 10.255], [5.919, 9.793, 7.75], [4.257, 2.874, 8.93], [0.084, 4.015, 3.012], [9.208, 3.271, 3.901], [5.725, 4.438, 7.331], [4.447, 8.159, 9.169], [9.136, 7.163, 5.924], [6.487, 0.022, 1.08], [2.68, 4.328, 0.84], [11.271, 11.339, 3.206], [6.856, 5.311, 5.257], [3.332, 6.237, 5.338], [3.939, 8.498, 2.211], [7.532, 6.064, 7.622], [7.184, 8.129, 9.304], [11.364, 8.305, 5.703], [9.293, 9.078, 4.377], [4.78, 8.288, 4.593], [11.009, 4.347, 5.542], [4.824, 5.722, 3.23], [9.167, 8.801, 10.82], [0.283, 5.397, 0.77], [5.906, 9.912, 10.507], [11.389, 1.942, 4.65], [1.401, 8.971, 1.65], [1.728, 5.216, 10.082], [9.845, 0.054, 5.284], [9.447, 7.713, 8.518], [8.318, 11.126, 3.109], [2.556, 6.93, 0.457], [4.118, 10.51, 3.73], [5.543, 5.219, 0.851], [1.935, 7.381, 8.631], [10.295, 6.979, 3.69], [3.391, 8.503, 6.805], [4.967, 0.708, 10.408], [2.851, 2.047, 11.039], [7.525, 4.418, 10.883], [3.758, 1.606, 4.458], [4.976, 3.195, 2.67], [9.947, 5.255, 7.734], [1.003, 5.071, 7.555], [0.52, 0.993, 9.144], [7.22, 0.526, 7.657], [5.148, 0.068, 5.99], [7.256, 4.515, 2.611], [7.457, 10.417, 5.585], [3.438, 5.302, 8.082], [11.117, 2.78, 7.616], [8.697, 10.069, 8.673], [2.675, 2.065, 2.169], [2.473, 9.991, 8.831], [9.565, 3.894, 1.382], [5.27, 5.116, 9.895], [6.215, 9.314, 2.869], [7.803, 2.011, 2.048], [0.541, 2.78, 0.781]], "P": [[6.427, 5.652, 6.607], [11.331, 0.348, 4.603], [8.646, 8.683, 9.458], [10.222, 7.839, 4.894], [10.878, 1.976, 9.005], [4.817, 9.161, 3.282], [6.089, 4.469, 11.074]], "Si": [[9.081, 6.542, 7.409], [5.66, 4.626, 2.389], [10.789, 3.388, 4.275], [11.132, 4.328, 7.139], [4.171, 7.491, 5.875], [8.315, 0.212, 8.817], [4.651, 4.415, 8.556], [1.795, 5.545, 0.175], [5.795, 9.009, 9.177], [3.019, 8.596, 8.417], [7.183, 0.579, 2.437], [2.143, 2.791, 0.827], [1.974, 5.776, 8.601], [3.279, 5.667, 3.825], [4.785, 0.359, 4.429], [11.172, 4.033, 1.435], [2.418, 7.831, 1.842], [3.549, 2.756, 3.332], [6.275, 11.404, 10.983], [6.454, 10.931, 6.734], [8.464, 3.416, 2.47], [4.332, 2.17, 10.408], [8.74, 10.584, 4.583]]}}, "structure_relaxed_by_dft": {"cubic_cell_side_angstrom": 11.446, "positions_angstrom": {"K": [[2.524, 0.854, 7.417], [10.298, 9.09, 1.751], [7.544, 7.034, 3.299], [1.6, 10.866, 11.239], [0.062, 9.901, 7.535]], "O": [[5.363, 6.891, 6.676], [2.235, 6.626, 2.967], [6.11, 0.842, 3.589], [2.826, 4.102, 3.971], [0.906, 11.418, 5.604], [9.849, 0.805, 8.486], [10.193, 2.821, 9.989], [5.604, 3.164, 11.128], [7.803, 0.312, 10.218], [5.911, 9.795, 7.779], [4.242, 2.897, 8.919], [0.112, 3.92, 2.952], [9.156, 3.456, 3.899], [5.595, 4.439, 7.249], [4.426, 8.161, 9.187], [9.108, 7.025, 5.87], [6.564, 0.046, 1.08], [2.684, 4.342, 0.91], [11.245, 11.162, 3.255], [6.721, 5.321, 5.184], [3.231, 6.275, 5.327], [3.847, 8.545, 2.247], [7.405, 6.038, 7.55], [7.162, 8.059, 9.271], [11.331, 8.164, 5.626], [9.254, 8.922, 4.321], [4.684, 8.328, 4.606], [11.122, 4.258, 5.527], [4.744, 5.721, 3.211], [9.202, 8.664, 10.726], [0.288, 5.422, 0.774], [5.949, 9.878, 10.514], [11.167, 1.864, 4.568], [1.307, 8.95, 1.627], [1.781, 5.178, 10.089], [9.851, 11.336, 5.338], [9.402, 7.514, 8.465], [8.318, 11.035, 3.133], [2.569, 6.943, 0.469], [4.145, 10.553, 3.724], [5.423, 5.294, 0.811], [1.914, 7.413, 8.708], [10.249, 6.816, 3.643], [3.317, 8.519, 6.842], [5.176, 0.796, 10.321], [3.052, 2.06, 11.132], [7.488, 4.89, 10.793], [3.792, 1.656, 4.483], [4.857, 3.199, 2.565], [9.705, 4.998, 7.594], [0.781, 5.233, 7.656], [0.681, 1.17, 9.348], [7.362, 0.49, 7.619], [5.216, 0.12, 5.996], [7.153, 4.481, 2.512], [7.446, 10.276, 5.582], [3.294, 5.261, 7.989], [11.183, 2.738, 7.661], [8.739, 9.893, 8.565], [2.542, 2.057, 2.237], [2.456, 10.03, 8.87], [9.529, 3.928, 1.337], [5.158, 5.203, 9.804], [6.168, 9.257, 2.856], [7.907, 1.992, 2.075], [0.567, 2.816, 0.659]], "P": [[6.301, 5.648, 6.54], [11.285, 0.288, 4.617], [8.647, 8.534, 9.382], [10.183, 7.687, 4.839], [10.887, 1.945, 9.044], [4.77, 9.169, 3.293], [6.069, 4.676, 10.974]], "Si": [[8.978, 6.385, 7.34], [5.552, 4.636, 2.322], [10.75, 3.377, 4.237], [11.066, 4.264, 7.131], [4.073, 7.522, 5.875], [8.454, 0.094, 8.758], [4.547, 4.44, 8.495], [1.816, 5.553, 0.211], [5.796, 8.98, 9.183], [2.997, 8.626, 8.465], [7.234, 0.583, 2.456], [2.168, 2.796, 0.843], [1.9, 5.813, 8.619], [3.204, 5.679, 3.825], [4.831, 0.417, 4.445], [11.139, 4.03, 1.38], [2.359, 7.843, 1.846], [3.481, 2.765, 3.341], [6.4, 11.363, 10.939], [6.496, 10.883, 6.736], [8.435, 3.467, 2.445], [4.481, 2.226, 10.396], [8.73, 10.431, 4.586]]}}, "run_times": ["melt and quench on the learned potential PET-MAD-S 1.6 (with VASP's single points, to correct its pressure), 6 runs (98 to 101 atoms): 6,813 to 8,346 s each on 4 vCPUs (AMD EPYC).", "r²SCAN+rVV10 relaxation in VASP, 6 runs (98 to 101 atoms): 512 to 1,119 s each on 16 vCPUs (AMD EPYC, Intel Xeon).", "r²SCAN response to a field in VASP, 4 runs (99 to 101 atoms): 1,194 to 1,606 s each on 16 vCPUs (AMD EPYC).", "r²SCAN response to a field in VASP (again, by damped steps, as the Born charges had missed their sum rule), 2 runs (101 atoms): 2,763 to 2,822 s each on 16 vCPUs (AMD EPYC).", "r²SCAN+rVV10 force constants in VASP, 4 runs (99 to 101 atoms): 405 to 553 s each on 16 vCPUs (AMD EPYC, Intel Xeon).", "r²SCAN+rVV10 elastic constants in VASP, 6 runs (98 to 101 atoms): 790 to 1,320 s each on 16 vCPUs (AMD EPYC, Intel Xeon).", "HSE06 levels in VASP, 4 runs (99 to 101 atoms): 185 to 266 s each on 16 vCPUs (AMD EPYC, Intel Xeon).", "r²SCAN optical spectrum in VASP, 4 runs (99 to 101 atoms): 364 to 805 s each on 16 vCPUs (AMD EPYC, Intel Xeon)."]}